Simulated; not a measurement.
{"formula": "CuInO2", "space_group": "P6_3/mmc", "property": "point defect", "of": {"defect": "Cu on In's site"}, "method": {"name": "r²SCAN supercell at one k-point, searched from several starting structures in PBEsol, corrected for its size, and set against HSE06's band edges", "program": "VASP 6.6.1, with our DFT code for the band edges and the permittivity, and pydefect 0.10.1 for the correction"}, "notes": ["Charges from 0 to −4 were calculated, in a supercell of 72 atoms whose images lie 9.9 Å apart. There, at one mean-value k-point, away from Γ, VASP relaxed 16 defect structures with PBEsol, and then, with r²SCAN, the best at each charge that the defect held. A relaxation stops, often at its first step in the second functional, once it is predicted to gain under 4 meV more in the first or 8 meV in the second, and that gain is counted. One that runs out of steps may have up to 50 meV left. The size correction (after Kumagai and Oba) uses a static permittivity of 6.7 to 9.0 by axis.", "Each charge's spin was chosen at a k-point that splits degenerate levels, and in PBEsol unless another came close there, so a higher one may be the true one. Only the nearest neighbours are listed, so longer bonds may be left out.", "The remaining notes are on the crystal's structure and ground state.", "r²SCAN binds monovalent Cu in oxides too weakly against divalent Cu and the metal, by about 0.1 eV for each Cu atom in our test against measurement. So it makes Cu₂O unstable against CuO and Cu, though the real one is stable.", "r²SCAN puts Cu's and Ag's filled d levels too high, so such a compound's gap is typically 0.8 to 1.5 eV too narrow, and can close."], "caution": "Some of these results are doubtful; see the notes after them.", "values": {"stable_charges": null, "transition_levels": null, "formation_energy_with_fermi_level_at_valence_band_top_eV": null, "formation_energy_with_fermi_level_in_mid_gap_eV": null}, "structure": {"cell": {"a": 3.307, "c": 11.545}, "sites": [["Cu", "2c", "1/3", "2/3", 0.25], ["In", "2a", 0, 0, 0], ["O", "4f", "1/3", "2/3", 0.0916]], "relaxed_in": "r²SCAN", "starting_structure": "a calculated one from the Open Quantum Materials Database"}, "ground_state": {"method": "r²SCAN", "program": "our DFT code", "energy_above_hull_meV_per_atom": 21, "magnetic_order": "none"}, "notes_on_the_results": {"notes": ["The band edges are HSE06's, by our DFT code, 1.7 eV apart. Aligned by the mean electrostatic potential, HSE06's valence-band top lies 0.79 eV below r²SCAN's, and its conduction-band bottom 0.20 eV above r²SCAN's, whose gap is 0.69 eV with the supercell's settings. Unless it is said below, a deep level stays put while those edges move, so its depth changes by that edge's shift.", "The defect's levels aren't settled, since at a charge of −2 a run didn't finish or didn't settle.", "The study goes on without counting those runs of the defect, so none of the numbers below is settled. That leaves no calculated state at a charge of −2, though one there may be stable. It may lie far lower, so any formation energy below may be far too high, and any charge beyond those that were calculated is a guess. As the Fermi level rises through the gap, the defect's charge goes from 0 to −1. (0/−1) lies 1.18 eV above the valence-band top and 0.50 eV below the conduction-band bottom.", "At a charge of −1, with one unpaired electron and 64% of the atoms' spin on one Cu, it has 6 O at 2.03 to 2.31 Å, where In had 6 O at 2.18 Å. At a charge of 0, with two unpaired electrons and 40% of the atoms' spin on one Cu, it has 6 O at 2.08 Å, where In had 6 O at 2.18 Å.", "Formation energy, not settled: 0.70 eV with the Fermi level in mid-gap (0.70 eV at the valence-band top and 0.20 eV at the conduction-band bottom), under the conditions of growth that favour the defect most, with chemical potentials, counted from the elements at 0 K, of 0.00 eV for Cu and −2.31 eV for In, in equilibrium with elemental Cu, solid CuO from the Materials Project and solid In₂O₃ from the Materials Project. These energies put the crystal 21 meV per atom above its competing phases of other formulas, which is within the functional's error, so it is taken as level with them, which narrows the chemical potentials' range or fixes them.", "At a charge of −1 the defect can capture a hole from the valence-band top, which frees 1.18 eV. Its luminescence isn't settled, since its levels aren't, so these numbers are only for information. The atoms then move, by 2.8 amu^½ Å in mass-weighted distance, and give 0.24 eV to phonons, so the emission peaks at 0.94 eV. Of that relaxation, 0.12 eV is the correction for the cell's size, mostly for the ions' polarisation beyond it. The motion and its forces are only those within the cell. By the forces that set off that motion, the phonons' mean energy is 31 meV, and so the Huang–Rhys factor is 7.8. That makes the band 0.20 eV wide at half its height in the cold, and 0.28 eV at 300 K. The two states' parabolas cross 0.92 eV up, which is the classical barrier to capture without light. Any error in HSE06's gap passes into these energies.", "Where Cu has a partly filled d or f shell, its levels are less sure, since r²SCAN misplaces such a shell. No run was made at a positive charge, since the search stops where PBEsol shows no level of the defect's own for more holes, so such a state isn't ruled out."], "on_the_method": {"known_error": "This sort of defect wasn't checked systematically, but donors' levels deeper than 0.1 eV were 0.4 eV from measured ones on average, and anion vacancies' 0.6 eV; formation energies were 0.5 eV off for Schottky and Frenkel pairs, nearly all in halides, and a like calculation of neutral oxygen vacancies was 0.8 eV off."}}, "run_times": {"this_property": ["Our DFT code, r²SCAN single point (8 atoms, 98 k-points): 5 s on 4 vCPUs (AMD EPYC).", "Our DFT code, HSE06 single point with band energies (8 atoms, 192 k-points, bands at 2 k-points): 37 s on 16 vCPUs (AMD EPYC).", "Our DFT code, r²SCAN single point with band energies (8 atoms, 243 k-points, bands at 4 k-points): 5 s on 4 vCPUs (AMD EPYC).", "Our DFT code, r²SCAN DFPT Γ-point phonons, permittivity and Born charges with their ground state (8 atoms, 300 k-points, further k-points of its own for the field's response): 36 s on 16 vCPUs (AMD EPYC).", "pydefect, finite-size charge corrections, 14 runs: 2 to 3 s each on 4 vCPUs, summing to 32 s.", "Its runs, timed or not, include those on the perfect crystal, and any on an element, but not those behind its hull of competing phases."]}}